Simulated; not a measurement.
{"formula": "Y4GaSn", "space_group": "C2/c", "property": "relaxed structure and formation energy", "method": {"name": "r²SCAN", "program": "dft", "known_error": "On alloys and other crystals with few anions or none in our tests, it missed measured formation enthalpies by 0.05 eV per atom and volumes by 1.5% on average. Its competing phases and elements may have used any of our builds. Put on one zero, their energies agreed within 0.13 meV per atom in nine of ten, but about one magnetic run in fifty ended in another state."}, "notes": ["A learned potential took the relaxation's first steps, and DFT finished it. No distortion of lower symmetry was looked for, except any that an order of spins or orbitals brings, so the crystal may be unstable against one.", "The values with spin–orbit coupling rest on a further run, with no atom moved and the spins started along c. All the others leave it out.", "The hull is built from a list of measured and predicted phases of these elements, in the same method. Most of those were relaxed by a learned potential and then loosely by DFT, which in a few left the potential's cell as it was.", "In our tests the cohesive energies of 22 transition metals missed by 0.4 eV per atom on average, and a compound carries its elements' errors in proportion.", "The states at the Fermi level are averaged over about 0.1 eV.", "A label such as Y1 counts that element's sites, in the structure's order.", "The formation energy is relative to hcp Y (ferromagnetic in r²SCAN, unlike the real metal; the moments lower that metal by about 40 meV per Y atom), α-Ga and grey Sn.", "Our list of phases has no other structure of this formula, so none was compared.", "r²SCAN puts grey tin, the reference for Sn, about 0.1 eV per atom too far below white tin, the metal (against the real difference in Mehl et al., arXiv:2010.07168). So a metal's formation energy can be about 0.1 eV too high for each Sn atom, as our fit to measured intermetallics also finds, with a wide scatter. That changes its energy above the hull only where elemental Sn is a competing phase.", "r²SCAN can give a metal moments that are too large, or that the real one lacks, and can choose the wrong order."], "values": {"formation_energy_eV_per_atom": -0.574, "energy_above_hull_meV_per_atom": 87, "cohesive_energy_eV_per_atom": 4.34, "band_gap_eV": 0.0, "states_at_fermi_level_per_eV_per_atom": 0.57, "unenhanced_sommerfeld_coefficient_mJ_per_K2_per_mol_of_atoms": 1.34, "density_g_per_cm3": 5.27, "volume_Å3_per_atom": 28.56, "magnetic_order": "ferromagnetic", "kind_of_order_is_decided_in_this_method": true, "net_moment_μB_per_formula_unit": 1.87, "formation_energy_with_spin_orbit_eV_per_atom": -0.574, "band_gap_with_spin_orbit_eV": 0.0, "states_at_fermi_level_with_spin_orbit_per_eV_per_atom": 0.57, "dimensions_of_bonding": 3, "is_polar": false, "nearest_neighbours_Å": {"Y–Ga": 3.0, "Y–Sn": 3.2}, "neighbours": {"Y1": "2 Ga at 3.03 and 3.07 Å, 2 Sn at 3.23 and 3.24 Å and 8 Y at 3.52 to 3.77 Å", "Y2": "2 Ga at 3.00 and 3.04 Å, 3 Sn (1 at 3.20, 1 at 3.24 and 1 at 3.95 Å) and 8 Y at 3.42 to 3.77 Å", "Ga": "8 Y at 3.00 to 3.07 Å and 2 Ga at 3.11 Å", "Sn": "10 Y (8 at 3.20 to 3.24 and 2 at 3.95 Å)"}, "lowest_mixture_of_other_formulas": [{"formula": "Y5Ga2Sn", "space_group": "I4/mcm", "share_of_atoms": 0.667, "formation_energy_eV_per_atom": -0.702, "structure_is_from": "OQMD"}, {"formula": "Y5Sn3", "space_group": "P6_3/mcm", "share_of_atoms": 0.222, "formation_energy_eV_per_atom": -0.866, "structure_is_from": "the Materials Project"}, {"formula": "Y", "share_of_atoms": 0.111}], "energy_above_that_mixture_meV_per_atom": 87}, "structure": {"cell": {"a": 9.006, "b": 13.635, "c": 6.228, "beta": 116.33}, "sites": [["Y", "8f", 0.1148, 0.1799, 0.0738], ["Y", "8f", 0.2057, 0.425, 0.3157], ["Ga", "4e", 0, 1.0013, 0.25], ["Sn", "4e", 0, 0.6231, 0.25]], "relaxed_in": "r²SCAN", "before_relaxation": {"source": "a calculated one from the Alexandria database", "space_group": "C2/c", "cell": {"a": 9.019, "b": 13.665, "c": 6.168, "beta": 116.12}, "sites": [["Y", "8f", 0.1157, 0.181, 0.0781], ["Y", "8f", 0.2053, 0.4245, 0.3185], ["Ga", "4e", 0, 0.9998, 0.25], ["Sn", "4e", 0, 0.6246, 0.25]]}}, "run_times": {"relaxation_and_ground_state": ["The learned potential PET-MAD, first guess at the structure, which DFT may not use (12 atoms): 13 s on 4 vCPUs (AMD EPYC).", "r²SCAN single point (12 atoms, 36 k-points, spin-polarised): 32 s on 4 vCPUs (Intel Xeon).", "r²SCAN single point, 20 runs: from 10 s (12 atoms, 175 k-points, light settings) to 91 s (24 atoms, 144 k-points, spin-polarised) on 16 vCPUs, summing to 13 min.", "r²SCAN relaxation, 2 runs (spin-polarised): 57 s (12 atoms, 126 k-points, 6 steps) and 5.9 min (24 atoms, 144 k-points, 5 steps) on 16 vCPUs.", "r²SCAN single point with band energies (12 atoms, 288 k-points, bands at 186 k-points, spin-polarised): 57 s on 16 vCPUs (AMD EPYC).", "r²SCAN single point with density of states (12 atoms, 75 k-points, 600-point k-mesh for the density of states, spin-polarised): 99 s on 16 vCPUs (Intel Xeon).", "r²SCAN+SOC single point with density of states (12 atoms, 75 k-points, 600-point k-mesh for the density of states): 2.1 min on 16 vCPUs (AMD EPYC).", "Together these used 6.7 vCPU-hours."]}}